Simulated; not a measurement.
{"formula": "CeRhTe", "space_group": "F-43m", "property": "magnetic ground state among collinear orders", "method": {"name": "r²SCAN", "program": "dft", "known_error": "On compounds of Ce, Yb and the actinides in our tests, it told rightly whether a magnet has a net moment or is an antiferromagnet in 29 of 41, and gave moments to 30 of 43 that have no magnetic order. Its competing phases and elements may have used any of our builds. Put on one zero, their energies agreed within 0.13 meV per atom in nine of ten, but about one magnetic run in fifty ended in another state."}, "notes": ["The moments are spins alone, and a site's is that within a sphere whose radius is about 0.4 of its atom's shortest bond.", "The values with spin–orbit coupling rest on a further run, with no atom moved and the spins started along c. All the others leave it out. A small change in Ce's spin doesn't show that the coupling matters little.", "r²SCAN leaves the 4f electron of trivalent Ce at the Fermi level, which can make an insulator a metal. A partly filled 4f shell has several states in r²SCAN, and a calculation can end in one that is up to 0.1 eV per atom above the lowest.", "Beside the open 4f shell of trivalent Ce, Eu or Yb, the gap in r²SCAN usually opens at the 4f levels, and was 4 to 8 times too narrow in our tests on five oxides.", "The moment on Ce is the spin alone, without the orbital moment, which opposes the spin and is usually larger."], "caution": "Some of these results are doubtful; see the notes after them.", "values": {"magnetic_order": "ferromagnetic", "kind_of_order_is_decided_in_this_method": true, "net_moment_μB_per_formula_unit": 1.0, "magnetisation_T": 0.16, "site_moments_μB": {"Ce": 0.94, "Rh": -0.05}, "with_spin_orbit": {"sizes_of_spin_moments_μB": {"Ce": 0.93}, "net_spin_moment_μB_per_formula_unit": 0.99}, "without_it_on_the_same_k_points": {"sizes_of_spin_moments_μB": {"Ce": 0.94}, "net_spin_moment_μB_per_formula_unit": 1.0}, "list_of_orders": [{"order": "parallel spins", "energy_meV_per_magnetic_atom": 0}, {"order": "spins opposed in half of the Ce–Ce pairs at 4.72 Å and 2/3 at 6.67 Å", "energy_meV_per_magnetic_atom": 3.4}, {"order": "spins opposed in half of the Ce–Ce pairs at 4.72 Å and all at 6.67 Å", "energy_meV_per_magnetic_atom": 3.6}, {"order": "spins opposed in 2/3 of the Ce–Ce pairs at 4.72 Å and none at 6.67 Å", "energy_meV_per_magnetic_atom": 4.8}]}, "structure": {"cell": {"a": 6.669}, "sites": [["Ce", "4a", 0, 0, 0], ["Rh", "4c", 0.25, 0.25, 0.25], ["Te", "4b", 0.5, 0.5, 0.5]], "relaxed_in": "r²SCAN", "starting_structure": "a calculated one from the Alexandria database"}, "ground_state": {"method": "r²SCAN", "program": "dft", "energy_above_hull_meV_per_atom": 49}, "notes_on_the_results": {"notes": ["By their coarse meshes of k-points, the list's energies can be several meV off.", "The pairs that Te bridges at over 140° are Ce–Te–Ce at 6.67 Å (180°).", "This is the lowest state found from six collinear starts. The list's distances and energies, per Ce, are from rougher runs with fewer k-points, on the structure relaxed from parallel spins. With the full k-points, and relaxed only where that promised a gain, the best other state (spins opposed in half of the pairs at 4.72 Å and all at 6.67 Å) lies 3.7 meV per Ce higher. The list leaves out further states, from +5.3 up."]}}